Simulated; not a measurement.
{"formula": "CuGaO2", "space_group": "R-3m", "property": "the electronic and static permittivities, Born charges and optical vibrations at Γ", "method": {"name": "the dielectric response, starting from the crystal as relaxed in r²SCAN+D3", "program": "our DFT code", "run_in": "r²SCAN+D3", "as_run": ["Our DFT code calculated the response to a field and the vibrations at Γ by perturbation theory in r²SCAN+D3, for the relaxed crystal. The k-mesh may be coarse for the vibrations. It wasn't refined further, since a small error in their forces would change the static permittivity by under 4%."], "by_quantity": ["birefringence: r²SCAN+D3, of the electrons alone, at long wavelengths; in size", "refractive index: r²SCAN+D3, of the electrons alone, at long wavelengths"], "in_general": "Perturbation theory gives the electronic permittivity and, except in most magnets, the Born charges. Where it can't take the ground state's functional, another stands in. Harmonic vibrations give the ions' part. Against measurements, r²SCAN's electronic permittivity was typically 5% off (HSE06's 2%), at worst 31% high or 66% low, and the top frequency 3%. Across 120 crystals, r²SCAN's static permittivity was typically 4% off below 20, and 21% above. Our DFT code gives the electrons' response and force constants. A repeat uses VASP. Our own scripts take slopes where runs give only forces or Berry phases, impose symmetry and sum rules, find the modes, and apply Gonze and Lee's formulas."}, "caution": "Some of these results are doubtful; see the notes after them.", "structure": {"cell": {"a": 2.953, "c": 17.122}, "sites": [["Cu", "3a", 0, 0, 0], ["Ga", "3b", 0, 0, 0.5], ["O", "6c", 0, 0, 0.1078]], "relaxed_in": "r²SCAN+D3", "starting_structure": "a calculated one from the Materials Project"}, "values": {"electronic_permittivity": 5.49, "static_permittivity": 9.7, "refractive_index": 2.343, "birefringence": 0.315, "lowest_optical_vibration_at_Γ_in_cm⁻¹": 133, "highest_vibration_at_Γ_without_the_longitudinal_shift_in_cm⁻¹": 735, "highest_vibration_at_Γ_with_the_longitudinal_shift_in_cm⁻¹": 765}, "notes_on_the_results": {"notes": ["Our DFT code calculated the response to a field and the vibrations at Γ by perturbation theory in r²SCAN+D3, for the relaxed crystal. The k-mesh may be coarse for the vibrations. It wasn't refined further, since a small error in their forces would change the static permittivity by under 4%.", "Electronic permittivity ε∞, with the ions held: 5.97 in the plane of a and b and 4.53 along c, with a mean of 5.49. Well below the gap and above the vibrations, the mean gives a refractive index of 2.343, and the birefringence is 0.315, with the lower index for a field along c.", "Born charges in e, as means over directions: Cu +1.01 (principal values +0.72, +0.72 and +1.59), Ga +3.21 (principal values +2.81, +3.41 and +3.41), O −2.11.", "Static permittivity, with the ions free and the cell held: 11.1 in the plane of a and b and 6.91 along c, with a mean of 9.73. Of the 4.24 that the ions add to the mean, 3.45 comes from the vibration at 395 cm⁻¹ (kinetic energy 75% O and 23% Ga) and 0.69 from that at 631 cm⁻¹ (80% O and 14% Cu). The lowest vibration that adds 0.1 or more is at 353 cm⁻¹ (52% Ga and 47% Cu), and adds 0.10. The polar vibrations' mean frequency, weighted by what each adds and taken over inverse squares, is 415 cm⁻¹.", "Optical vibrations at Γ, without the longitudinal shift, in cm⁻¹: 133* (×2), 353*, 375 (×2), 395* (×2), 631*, 735. Those marked * are infrared-active. The lowest one's kinetic energy is 60% Cu and 34% Ga, and the highest one's 100% O. With the field that a long polar wave brings, the highest frequency in any direction is 765 cm⁻¹, and that vibration's kinetic energy is 81% O and 10% Cu."]}, "run_times": {"this_calculation": ["Our DFT code, r²SCAN+D3 DFPT Γ-point phonons, permittivity and Born charges with their ground state (4 atoms, 432 k-points, 432-point k-mesh for the density and further k-points of its own for the field's response): 17 s on 4 vCPUs (AMD EPYC)."]}}